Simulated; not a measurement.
{"formula": "La5Gd3O12", "space_group": "P1", "property": "band gap and magnetic moments under pressure", "method": {"name": "r²SCAN, from cells of slightly less and more volume with the shape and atoms relaxed, at 0 K", "program": "dft", "known_error": "In our tests of r²SCAN on nine mostly stiff crystals without moments, the gap's dE/d ln V was on average 1.0 eV from the measured one and its dE/dP 7 meV per GPa, though a soft crystal's error per GPa can be many times that, and those tests say nothing of a magnet's slopes."}, "notes": ["The remaining notes are on the crystal's structure and ground state.", "The gap in r²SCAN is typically 20 to 30% too narrow, by our tests.", "r²SCAN can choose the wrong magnetic order, or give one to a crystal that really has none."], "caution": "Some of these results are doubtful; see the notes after them.", "structure": {"cell": {"a": 9.636, "b": 9.663, "c": 9.665, "alpha": 109.42, "beta": 109.34, "gamma": 109.43}, "sites": [["La", "1a", 0, 0, 0], ["La", "1a", 0.0011, 0.5035, 0.5103], ["La", "1a", 0.2249, 0.7523, 0.9771], ["La", "1a", 0.2512, 0.47, 0.2298], ["La", "1a", 0.4983, 0.4943, 0.0012], ["La", "1a", 0.5083, 0.0131, 0.5176], ["La", "1a", 0.7235, 0.7509, 0.4815], ["La", "1a", 0.7535, 0.0331, 0.2878], ["La", "1a", 0.7743, 0.25, 0.0316], ["La", "1a", 0.9771, 0.7293, 0.2574], ["Gd", "1a", 0.0337, 0.2824, 0.7562], ["Gd", "1a", 0.253, 0.9751, 0.7284], ["Gd", "1a", 0.2839, 0.2553, 0.5397], ["Gd", "1a", 0.4691, 0.221, 0.2594], ["Gd", "1a", 0.5277, 0.7785, 0.7553], ["Gd", "1a", 0.7481, 0.531, 0.7828], ["O", "1a", 0.0074, 0.7678, 0.036], ["O", "1a", 0.0354, 0.5123, 0.275], ["O", "1a", 0.038, 0.2647, 0.5016], ["O", "1a", 0.2299, 0.2359, 0.2793], ["O", "1a", 0.2362, 0.9858, 0.4755], ["O", "1a", 0.2543, 0.0233, 0.9809], ["O", "1a", 0.2531, 0.2258, 0.7697], ["O", "1a", 0.2676, 0.5336, 0.0121], ["O", "1a", 0.2748, 0.7352, 0.7477], ["O", "1a", 0.4633, 0.7354, 0.4875], ["O", "1a", 0.4729, 0.9697, 0.2443], ["O", "1a", 0.4844, 0.5283, 0.7579], ["O", "1a", 0.5117, 0.4659, 0.2493], ["O", "1a", 0.5194, 0.0343, 0.7762], ["O", "1a", 0.5408, 0.2814, 0.5357], ["O", "1a", 0.7252, 0.2722, 0.267], ["O", "1a", 0.7308, 0.4627, 0.9826], ["O", "1a", 0.7402, 0.767, 0.2363], ["O", "1a", 0.75, 0.9827, 0.0246], ["O", "1a", 0.7629, 0.7518, 0.7376], ["O", "1a", 0.78, 0.0372, 0.5543], ["O", "1a", 0.9544, 0.4812, 0.7371], ["O", "1a", 0.9855, 0.7556, 0.5299], ["O", "1a", 0.9888, 0.2316, 0.9602]], "relaxed_in": "r²SCAN", "starting_structure": "a guess, made by putting other elements into another crystal's structure, and relaxing or resizing it with learned potentials"}, "values": {"gap_slope_with_pressure_meV_per_GPa": 13.9, "gap_slope_with_log_volume_eV": -1.76, "least_direct_gap_slope_with_log_volume_eV": null, "log_moment_slope_with_log_volume": 0.02, "hydrostatic_bulk_modulus_GPa": 127}, "ground_state": {"method": "r²SCAN", "program": "dft", "energy_above_hull_meV_per_atom": 14, "band_gap_eV": 3.96, "magnetic_order": "ferrimagnetic", "kind_of_order_is_decided_in_this_method": false}, "notes_on_the_results": {"notes": ["With 2% less and more volume (steps of 0.02 in ln V), and the shape and atoms relaxed, in the same magnetic order, the pressure changes by +2.65 and −2.43 GPa, which is a bulk modulus of 127 GPa. Each 1% of volume changes a by 0.34%, b by 0.33% and c by 0.33%, and the angles too.", "The r²SCAN gap changes by +33 meV when squeezed and by −37 meV when stretched, so dE/d ln V is −1.76 eV and dE/dP is 13.9 meV per GPa.", "The least direct gap changes by +32 meV when squeezed and by −41 meV when stretched. Those make no single slope. The squeezed side alone gives a dE/d ln V of −1.59 eV and the stretched side −2.05, and neither counts as a result.", "The integral of the spin density's size, which is 1.06 μB per atom, changes by −0.04% when squeezed and by +0.04% when stretched, so d ln m/d ln V is 0.02. The net moment doesn't change.", "The remaining notes are on the crystal's structure and ground state.", "The magnetic order is undecided, since the lowest states are too close to rank with confidence.", "The gap depends on the order: in r²SCAN and on the same k-points, another state, with opposed spins and no net moment, has a gap that is 0.06 eV wider."]}, "run_times": {"this_property": ["r²SCAN relaxation in a fixed cell, 9 runs (40 atoms, 4×4×4 k-mesh, spin-polarised): from 4.7 min (3 steps) to 7.5 min (5 steps) on 16 vCPUs (AMD EPYC), summing to 53 min.", "r²SCAN single point with band energies, 3 runs (40 atoms, 4×4×4 k-mesh, bands at 78 k-points, spin-polarised): 4.0 to 4.2 min each on 16 vCPUs (AMD EPYC), summing to 12 min.", "Together these used 17 vCPU-hours."]}}